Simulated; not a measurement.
{"material": "amorphous SiO₂/largely crystalline HfO₂ with an oxide layer of 75% Li and 25% V", "family": "dipole layers between amorphous silica and largely crystalline hafnia", "design": {"dopant": "V", "codopant": "Li", "share": 75}, "added_cations_1e14_per_cm2": {"Li": 5.44, "V": 1.81}, "method": "Learned potentials made this structure. NEP89 quenched the two films, and PET-MAD relaxed them, and then, with every mass set to 25 u, melted the middle of the stack at 5000 K, held it at 3200 K for 4.5 ps, cooled it to 1400 K in 9 ps and then to 100 K, and relaxed it. r²SCAN at 500 eV (PAW, Γ point, dipole correction) then relaxed it for up to 12 steps, towards 0.12 eV/Å. Atoms tagged 0 stayed where the potentials put them, and those tagged 2 moved as one body. The undoped stacks' and crystalline oxides' values were calculated beforehand in the DFT code, with the same PAW files. A threshold shift is the vacuum step of a blank, which is the same stack with a layer of HfO₂, less this stack's.", "check_against_measurements": "This method missed its check: for six elements, differences between mean shifts were 0.32 V off, where 0.25 was allowed and predicting no change gives 0.44. That supports a large change's direction, and not its size. The other quantities are unchecked. No measured shift was compared for Li. No measured shift was compared for V.", "limits": "There is no silicon channel, gate metal or fixed charge, and the layer was put at the interface by hand. The potentials have no explicit long-range electrostatics. PET-MAD's energies favour large dipoles more than r²SCAN's do, so it probably exaggerates differences between layers. The slab's free faces can set its gap. The melt's height is fixed by an assumed volume for each oxide, which the added thickness mostly repeats.", "note": "This is one small glass. Its step scatters from glass to glass by 0.6 to 1.2 V, depending on the layer, so only the mean of many is a prediction. A state's shares are as the DFT code divides it among the atoms, and another division would give other shares.", "zero_of_the_shifts": "The blank only adds HfO₂ to HfO₂, which should shift nothing, yet its vacuum step lies 0.26 ± 0.05 V from that of the stack with no layer, for an unknown cause. So the zero of these shifts is unsure by about that much, and those from the blank were mostly more negative than the measured ones.", "threshold_shift_of_all_cells_V": {"mean": -0.813, "standard_error": 0.087, "cells": 126, "mean_from_the_stack_with_no_layer": -0.547}, "r2SCAN": {"vacuum_step_hafnia_less_silica_eV": -0.478, "slab_gap_eV": 2.46, "highest_filled_state_shares": {"O": 0.95, "Si": 0.0, "Hf": 0.05, "Li": 0.0, "V": 0.0}, "lowest_empty_state_shares": {"O": 0.29, "Si": 0.02, "Hf": 0.0, "Li": 0.0, "V": 0.68}, "threshold_shift_V": -1.466, "largest_force_left_eV_per_angstrom": 0.064, "dopants": {"Li": {"effective_coordination_number": 3.18, "oxygen_bond_angstrom": 1.998, "share_of_its_oxygens_on_Si": 0.61, "share_of_its_oxygens_on_Hf": 0.67}, "V": {"effective_coordination_number": 3.83, "oxygen_bond_angstrom": 1.709, "share_of_its_oxygens_on_Si": 0.38, "share_of_its_oxygens_on_Hf": 0.5}}, "Si_O_Si_bridges": 40, "oxygens_on_one_Si": 17, "O_O_bonds": 0}, "structure_from_the_learned_potentials": {"cell_angstrom": [10.5, 10.5, 28.0], "elements": "O O O O O Si Si O Si Si Si Si O O O O O O Si O O O Si O Si Si O Si Si O O O O O O Si O O O O Si O O O O Si Si Si O O O Si Si Si O O O O O O O Si O O O Si O O Si Si O O Hf Hf O Hf Hf O Hf O O O O O Hf O O O O Hf O O Hf Hf Hf Hf Hf O Hf O O Hf Hf O O O O O O O O Hf O O Hf O Hf O O O O O Hf O O Hf O O O O O Hf O O O O Hf O Hf O O O Hf O O Li O Li Li Li V V O Li O O O Li O O", "tags": "1110001010101101001111000100110001011100111010110101001111011100011100002121211222111211111221211111222121112222222222212111111221222111211212221111111111111111", "positions_angstrom": [[7.608, 0.417, 9.91], [1.058, 7.943, 9.373], [4.894, 5.364, 14.833], [3.056, 2.138, 5.225], [9.836, 2.84, 7.518], [6.588, 8.017, 8.475], [0.325, 6.376, 12.581], [6.633, 6.939, 7.271], [2.641, 8.225, 9.184], [5.746, 5.693, 6.783], [6.461, 3.234, 11.213], [9.728, 3.36, 5.964], [9.653, 9.416, 10.302], [6.831, 1.769, 11.832], [7.892, 8.933, 8.32], [1.112, 2.153, 12.909], [4.562, 0.267, 6.392], [6.863, 2.815, 7.458], [8.489, 5.491, 11.466], [9.665, 1.44, 14.698], [7.815, 4.121, 10.866], [6.184, 7.594, 10.021], [1.737, 2.535, 6.059], [1.404, 1.349, 7.135], [3.181, 6.99, 6.638], [0.316, 6.527, 9.784], [0.522, 5.616, 8.467], [4.098, 9.515, 7.259], [9.588, 9.307, 11.916], [5.604, 9.882, 11.305], [2.936, 9.624, 8.411], [5.341, 8.984, 8.148], [10.031, 4.957, 6.089], [0.04, 10.369, 12.635], [1.696, 6.51, 6.237], [0.408, 0.962, 13.769], [3.545, 8.317, 10.508], [5.952, 7.953, 14.7], [3.284, 7.019, 8.273], [5.412, 4.876, 8.144], [5.026, 1.778, 17.128], [0.624, 1.757, 9.566], [6.303, 2.954, 16.975], [1.871, 3.975, 6.827], [1.375, 0.37, 14.932], [6.883, 3.196, 5.863], [4.556, 8.128, 13.913], [2.616, 2.771, 12.648], [3.531, 8.483, 6.136], [2.636, 3.236, 11.125], [0.426, 2.668, 5.103], [5.089, 8.359, 11.001], [5.512, 3.273, 8.258], [0.095, 1.511, 8.091], [9.215, 6.352, 10.21], [9.773, 5.12, 12.42], [1.16, 6.181, 11.153], [1.151, 6.285, 13.908], [6.562, 4.777, 5.734], [4.025, 9.68, 13.98], [9.994, 7.822, 12.433], [8.713, 10.041, 9.131], [9.449, 0.382, 7.993], [4.343, 6.039, 6.058], [8.344, 2.953, 5.256], [6.999, 0.226, 11.393], [5.601, 2.93, 9.833], [5.615, 4.112, 12.269], [0.892, 5.282, 6.929], [4.426, 1.811, 6.016], [4.299, 2.592, 7.439], [5.72, 2.302, 5.168], [7.385, 1.775, 22.467], [0.294, 3.843, 17.897], [2.132, 0.632, 22.886], [0.414, 8.257, 18.645], [3.884, 1.782, 22.466], [4.113, 8.618, 16.753], [0.128, 0.622, 16.561], [2.129, 5.885, 22.894], [0.382, 3.035, 20.888], [9.132, 8.325, 22.836], [0.823, 9.375, 17.054], [2.216, 7.427, 18.761], [2.813, 1.728, 19.081], [5.637, 0.632, 22.89], [6.248, 0.623, 16.774], [9.202, 9.468, 19.176], [4.134, 0.67, 18.09], [7.499, 3.338, 18.686], [7.639, 1.464, 18.863], [0.38, 5.561, 21.08], [3.88, 7.035, 22.464], [3.811, 8.778, 18.667], [9.133, 9.693, 21.358], [5.188, 6.951, 16.392], [7.447, 10.123, 18.245], [5.753, 4.364, 19.273], [6.575, 4.975, 13.978], [9.724, 6.916, 17.65], [9.13, 5.883, 22.897], [0.381, 1.778, 22.467], [5.634, 9.696, 21.361], [6.239, 0.851, 14.166], [5.632, 5.888, 22.894], [5.728, 9.445, 19.26], [3.973, 2.969, 17.907], [2.073, 4.191, 19.192], [7.385, 0.31, 21.069], [5.632, 3.074, 22.841], [9.133, 3.07, 22.85], [2.131, 9.699, 21.358], [2.129, 8.326, 22.83], [0.381, 8.287, 20.877], [7.383, 7.032, 22.466], [0.381, 0.314, 21.072], [9.132, 4.442, 21.375], [7.392, 3.033, 20.888], [5.628, 8.328, 22.836], [3.814, 1.675, 12.915], [3.883, 8.287, 20.878], [1.153, 4.612, 16.338], [2.578, 5.387, 15.034], [3.379, 7.336, 14.688], [8.868, 7.924, 15.186], [7.749, 1.872, 15.759], [7.151, 8.089, 17.358], [7.387, 8.282, 20.88], [3.881, 5.56, 21.081], [4.176, 1.664, 15.66], [3.886, 0.313, 21.074], [5.632, 4.448, 21.372], [2.134, 3.073, 22.842], [3.596, 5.632, 16.831], [1.115, 1.915, 17.9], [9.196, 4.366, 19.167], [0.38, 7.034, 22.464], [7.484, 6.203, 12.529], [3.914, 5.021, 18.643], [9.131, 0.627, 22.888], [8.715, 0.13, 16.649], [7.384, 5.559, 21.08], [2.129, 4.446, 21.37], [3.884, 3.035, 20.884], [8.014, 9.731, 12.283], [6.607, 7.468, 19.297], [4.908, 7.59, 12.412], [0.565, 2.838, 11.018], [2.446, 2.109, 9.615], [3.843, 4.706, 11.704], [4.61, 0.831, 14.222], [8.373, 7.149, 16.516], [2.853, 4.028, 13.621], [7.6, 8.041, 13.692], [9.11, 2.881, 17.027], [7.28, 5.863, 15.971], [7.453, 3.335, 14.442], [2.455, 9.102, 15.632], [4.981, 6.842, 18.512], [2.224, 10.079, 19.298]]}, "structure_after_r2SCAN": {"cell_angstrom": [10.5, 10.5, 28.0], "elements": "O O O O O Si Si O Si Si Si Si O O O O O O Si O O O Si O Si Si O Si Si O O O O O O Si O O O O Si O O O O Si Si Si O O O Si Si Si O O O O O O O Si O O O Si O O Si Si O O Hf Hf O Hf Hf O Hf O O O O O Hf O O O O Hf O O Hf Hf Hf Hf Hf O Hf O O Hf Hf O O O O O O O O Hf O O Hf O Hf O O O O O Hf O O Hf O O O O O Hf O O O O Hf O Hf O O O Hf O O Li O Li Li Li V V O Li O O O Li O O", "tags": "1110001010101101001111000100110001011100111010110101001111011100011100002121211222111211111221211111222121112222222222212111111221222111211212221111111111111111", "positions_angstrom": [[7.634, 0.4, 9.92], [1.073, 7.93, 9.386], [4.932, 5.206, 14.817], [3.056, 2.138, 5.225], [9.836, 2.84, 7.518], [6.588, 8.017, 8.475], [0.339, 6.305, 12.571], [6.633, 6.939, 7.271], [2.649, 8.224, 9.191], [5.746, 5.693, 6.783], [6.479, 3.19, 11.192], [9.728, 3.36, 5.964], [9.664, 9.363, 10.277], [6.848, 1.733, 11.818], [7.892, 8.933, 8.32], [1.156, 2.07, 12.869], [4.562, 0.267, 6.392], [6.863, 2.815, 7.458], [8.508, 5.432, 11.442], [9.691, 1.302, 14.622], [7.829, 4.073, 10.824], [6.188, 7.562, 10.003], [1.737, 2.535, 6.059], [1.404, 1.349, 7.135], [3.181, 6.99, 6.638], [0.327, 6.513, 9.791], [0.522, 5.616, 8.467], [4.098, 9.515, 7.259], [9.612, 9.241, 11.891], [5.633, 9.837, 11.303], [2.936, 9.624, 8.411], [5.341, 8.984, 8.148], [10.031, 4.957, 6.089], [0.111, 10.28, 12.572], [1.696, 6.51, 6.237], [0.459, 0.866, 13.717], [3.561, 8.319, 10.504], [5.988, 7.79, 14.652], [3.284, 7.019, 8.273], [5.412, 4.876, 8.144], [5.066, 1.606, 17.066], [0.62, 1.762, 9.564], [6.344, 2.782, 16.923], [1.871, 3.975, 6.827], [1.432, 0.278, 14.874], [6.883, 3.196, 5.863], [4.588, 7.997, 13.884], [2.662, 2.675, 12.603], [3.531, 8.483, 6.136], [2.666, 3.188, 11.095], [0.426, 2.668, 5.103], [5.105, 8.323, 10.992], [5.512, 3.273, 8.258], [0.095, 1.511, 8.091], [9.225, 6.32, 10.201], [9.8, 5.041, 12.373], [1.18, 6.142, 11.143], [1.157, 6.174, 13.896], [6.562, 4.777, 5.734], [4.057, 9.549, 13.957], [10.001, 7.752, 12.413], [8.726, 10.027, 9.13], [9.449, 0.382, 7.993], [4.343, 6.039, 6.058], [8.344, 2.953, 5.256], [7.023, 0.188, 11.401], [5.603, 2.899, 9.82], [5.639, 4.06, 12.249], [0.892, 5.282, 6.929], [4.426, 1.811, 6.016], [4.299, 2.592, 7.439], [5.72, 2.302, 5.168], [7.425, 1.598, 22.394], [0.328, 3.668, 17.841], [2.172, 0.454, 22.813], [0.483, 8.127, 18.577], [3.924, 1.605, 22.393], [4.164, 8.457, 16.691], [0.164, 0.479, 16.494], [2.169, 5.708, 22.821], [0.422, 2.858, 20.814], [9.172, 8.148, 22.762], [0.867, 9.235, 16.968], [2.264, 7.268, 18.675], [2.851, 1.582, 19.013], [5.677, 0.454, 22.816], [6.277, 0.449, 16.7], [9.252, 9.315, 19.092], [4.154, 0.498, 18.017], [7.535, 3.178, 18.626], [7.674, 1.3, 18.773], [0.419, 5.383, 21.006], [3.92, 6.858, 22.391], [3.859, 8.634, 18.601], [9.172, 9.516, 21.284], [5.231, 6.795, 16.362], [7.498, 9.962, 18.17], [5.792, 4.206, 19.199], [6.625, 4.859, 13.976], [9.786, 6.779, 17.581], [9.17, 5.706, 22.824], [0.421, 1.601, 22.394], [5.673, 9.519, 21.288], [6.267, 0.705, 14.089], [5.672, 5.71, 22.82], [5.776, 9.289, 19.183], [4.019, 2.799, 17.856], [2.116, 4.002, 19.121], [7.424, 0.133, 20.996], [5.671, 2.896, 22.768], [9.173, 2.893, 22.776], [2.171, 9.522, 21.284], [2.169, 8.149, 22.757], [0.421, 8.109, 20.804], [7.422, 6.855, 22.393], [0.421, 0.136, 20.998], [9.172, 4.265, 21.301], [7.431, 2.856, 20.815], [5.668, 8.15, 22.763], [3.845, 1.56, 12.843], [3.923, 8.11, 20.805], [1.195, 4.442, 16.29], [2.609, 5.255, 15.008], [3.408, 7.19, 14.624], [8.919, 7.804, 15.132], [7.786, 1.716, 15.701], [7.212, 7.929, 17.298], [7.427, 8.105, 20.806], [3.921, 5.382, 21.008], [4.223, 1.533, 15.59], [3.925, 0.136, 21.0], [5.672, 4.27, 21.298], [2.174, 2.896, 22.768], [3.624, 5.496, 16.793], [1.157, 1.747, 17.837], [9.236, 4.202, 19.099], [0.42, 6.857, 22.39], [7.518, 6.127, 12.522], [3.949, 4.873, 18.595], [9.171, 0.449, 22.814], [8.754, -0.026, 16.567], [7.424, 5.382, 21.007], [2.169, 4.269, 21.297], [3.924, 2.858, 20.811], [8.052, 9.691, 12.27], [6.66, 7.321, 19.227], [4.931, 7.502, 12.368], [0.584, 2.834, 11.036], [2.448, 2.084, 9.606], [3.866, 4.659, 11.756], [4.641, 0.705, 14.15], [8.439, 7.005, 16.454], [2.903, 3.926, 13.577], [7.64, 7.91, 13.659], [9.16, 2.71, 16.958], [7.359, 5.708, 15.91], [7.465, 3.19, 14.393], [2.492, 8.976, 15.577], [5.039, 6.685, 18.457], [2.243, 9.903, 19.222]]}, "run_times": ["melt and quench of 2 cells with the learned potential PET-MAD, 64 runs (160 atoms): 2,052 to 5,844 s each on 4 vCPUs (AMD EPYC, Intel Xeon).", "r²SCAN relaxation, 127 runs (160 atoms): 99 to 671 s each on 16 vCPUs (AMD EPYC, Intel Xeon).", "HSE06 single point, 4 runs (160 atoms): 463 to 882 s each on 16 vCPUs (AMD EPYC, Intel Xeon)."]}